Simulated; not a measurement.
{"formula": "Ta3S4", "space_group": "P6_3/m", "property": "plasma frequency and Fermi velocity", "method": {"name": "r²SCAN", "program": "The DFT code and BoltzTraP2 26.3.1", "known_error": "In our tests on 28 metals, its plasma frequencies missed the measured ones by 13% in the median and were mostly too high, most of all in the magnets Fe and FeSn, at 1.7 and 2.6 times the measured."}, "notes": ["BoltzTraP2 interpolated the bands from 252 irreducible k-points. The sums over the Fermi surface are at 300 K, without spin–orbit coupling. The plasma frequency is Drude's, unscreened. All electrons are taken to have one mean free path λ, which isn't calculated. Correlations that make electrons heavier are left out."], "caution": "Some of these results are doubtful; see the notes after them.", "values": {"plasma_frequency_eV": 1.94, "rms_fermi_velocity_1e5_m_per_s": 2.46, "resistivity_times_mean_free_path_1e-16_ohm_m2": 40.9, "lowest_plasma_frequency_eV": 0.8, "highest_plasma_frequency_eV": 3.16, "resistivity_times_mean_free_path_along_best_axis_1e-16_ohm_m2": 16.7, "resistivity_times_mean_free_path_along_worst_axis_1e-16_ohm_m2": 149}, "structure": {"cell": {"a": 9.634, "c": 3.34}, "sites": [["Ta", "6h", 0.4846, 0.1099, 0.25], ["S", "2c", "1/3", "2/3", 0.25], ["S", "6h", 0.3461, 0.2851, 0.25]], "relaxed_in": "r²SCAN", "starting_structure": "a calculated one from the Open Quantum Materials Database"}, "ground_state": {"method": "r²SCAN", "program": "dft", "energy_above_hull_meV_per_atom": 21, "magnetic_order": "none"}, "notes_on_the_results": {"notes": ["The plasma frequency is 0.80 eV in the ab plane and 3.16 along c, with a root mean square of 1.94.", "The resistivity times λ is 149 × 10⁻¹⁶ Ω m² in the ab plane and 16.7 along c, with a harmonic mean of 40.9.", "Its free electrons move almost only along one direction. Such a metal often opens a gap by a Peierls distortion, which needs a larger cell or less symmetry than the relaxation allows."]}, "run_times": {"this_property": ["r²SCAN single point with band energies, 5 runs (14 atoms, 192 k-points): from 9 s (bands at 40 k-points) to 15 s (bands at 320 k-points) on 16 vCPUs (AMD EPYC), summing to 58 s.", "BoltzTraP2, band interpolation and Boltzmann transport, 3 runs (14 atoms, 5 bands): from 3 s (40 irreducible k-points) to 4 s (252 irreducible k-points) on 4 vCPUs (Intel Xeon), summing to 10 s.", "Together these used 16 vCPU-minutes."]}}